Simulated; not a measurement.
{"formula": "AlN", "space_group": "P6_3mc", "property": "a dopant's or impurity's charge states, levels and formation energy", "of": {"defect": "Co on Al's site"}, "series": ["Guests on Al's site in AlN (P6_3mc)", "Co on Al's site in different crystals"], "results": {"r²SCAN": {"method": {"name": "r²SCAN supercell at one k-point, searched from several starting structures in PBEsol, corrected for its size, and set against HSE06's band edges, with the energies of the states that are stable or nearly so from a larger supercell of 156 atoms", "program": "VASP 6.6.1 for the supercells and the alignment of the band edges, and our DFT code for the host's permittivities, gap in HSE06 and competing phases, with our own scripts for the search, the relaxations and the size correction", "known_error": "As it's run here, against 45 measured levels of 3d metals on a site (19 in Si or Ge), this method was 0.21 eV off on average, or 17% of the gap (101% at worst), and mostly too high, where guessing mid-gap is 24% off. Any that it didn't find in the gap (8) count as at its edge. That missed our pass mark, since it often mistook the change from one guest to another. As it's run here, 30 levels of 3d metals were 0.19 eV from measured ones on average, or 22% of their mean depth, and mostly too high. Any that it didn't find in the gap (1) count as at its edge. The tests of the method as it's run here weren't blind: the calculation, and our rules for which values count, were refined after results on those cases had been seen, though nothing was fitted to them. With earlier builds and no larger supercell, a blind test passed our mark on 28 levels of Ti to Cu, nearly all in tetrahedral semiconductors, whose depths were 0.18 eV from measured ones on average (21% of the mean depth), though both in gaps of over 3.5 eV were 0.8 eV too high. Formation energies were checked only for 8 interstitial 3d metals in Si, and were 0.43 eV (16%) from measured ones on average, and mostly too low.", "formation_energies": "They are VASP's, all lowered by 0.07 eV, which is our DFT code's difference from it on single points at a charge of −1, each with its own elements. That is because VASP's PAW files here are lighter."}, "values": {"host_band_gap_in_HSE06_eV": 5.6, "stable_charges": [2, 1, 0, -1, -2], "transition_levels": [{"charges": "+2/+1", "above_valence_band_eV": 0.52, "below_conduction_band_eV": 5.07}, {"charges": "+1/0", "above_valence_band_eV": 1.18, "below_conduction_band_eV": 4.41}, {"charges": "0/-1", "above_valence_band_eV": 2.48, "below_conduction_band_eV": 3.11}, {"charges": "-1/-2", "above_valence_band_eV": 5.37, "below_conduction_band_eV": 0.22}], "formation_energy_with_fermi_level_at_valence_band_top_eV": {"+2": 0.77, "+1": 1.29, "0": 2.48, "-1": 4.96, "-2": 10.33, "-3": 16.9}, "formation_energy_with_fermi_level_in_mid_gap_eV": 2.16, "growth_for_these_energies": {"favours_the_defect": "most", "chemical_potentials_from_elements_at_0_K_eV": {"Co": 0.0, "Al": -2.23}, "in_equilibrium_with": ["elemental Co", "N₂ gas at 1000 K and 1 bar"]}, "unpaired_electrons": {"+2": 0, "+1": null, "0": 4, "-1": 3, "-2": 2}, "capture_of_a_carrier": {"charge_before": 0, "captures": "electron", "zero_phonon_line_eV": 3.11, "relaxation_energy_eV": 0.59, "mean_phonon_energy_meV": 88, "huang_rhys_factor": 6.7, "classical_barrier_to_nonradiative_capture_eV": 2.7, "emission_peak_if_radiative_eV": 2.52, "emission_width_at_300_K_eV": 0.56}}, "bader_charges": {"method": "Bader's partition of r²SCAN's density in our DFT code, on VASP's structures and spins, in units of e. They are usually much smaller than formal charges.", "by_the_cell's_charge": {"+2": {"guest": 1.33, "atom_that_it_replaces": 2.5, "nearest_neighbours": [{"element": "N", "count": 4, "mean_charge": -1.87, "in_the_perfect_crystal": -2.5}]}, "+1": {"guest": 1.48, "atom_that_it_replaces": 2.5, "nearest_neighbours": [{"element": "N", "count": 4, "mean_charge": -2.08, "in_the_perfect_crystal": -2.5}]}, "0": {"guest": 1.34, "atom_that_it_replaces": 2.5, "nearest_neighbours": [{"element": "N", "count": 4, "mean_charge": -2.22, "in_the_perfect_crystal": -2.5}]}, "−1": {"guest": 1.08, "atom_that_it_replaces": 2.5, "nearest_neighbours": [{"element": "N", "count": 4, "mean_charge": -2.34, "in_the_perfect_crystal": -2.5}]}, "−2": {"guest": 0.64, "atom_that_it_replaces": 2.5, "nearest_neighbours": [{"element": "N", "count": 4, "mean_charge": -2.41, "in_the_perfect_crystal": -2.5}]}}}, "second_code": {"method": "Our DFT code repeated the stable states in r²SCAN as single points on VASP's structures and spins, with its own PAW files and its own energies of the elements. It then searched each for a lower electronic state, with the spin free and the atoms held. The structures, the band edges, any change in a larger supercell and any hydrogen-like estimate are taken from the first calculation, so those aren't checked.", "levels_above_valence_band": {"(+2/+1)": {"VASP_eV": 0.52, "dft_eV": 0.53, "difference_as_percent_of_the_gap": 0.0}, "(+1/0)": {"VASP_eV": 1.18, "dft_eV": 1.2, "difference_as_percent_of_the_gap": 0.3}, "(0/−1)": {"VASP_eV": 2.48, "dft_eV": 2.5, "difference_as_percent_of_the_gap": 0.3}, "(−1/−2)": {"VASP_eV": 5.37, "dft_eV": 5.37, "difference_as_percent_of_the_gap": -0.1}}, "formation_energy_from_the_elements_in_mid_gap": {"VASP_eV": 4.46, "dft_eV": 4.39, "difference_as_percent": -1.6}, "search_by_charge": {"+2": "It found no state more than 0.05 eV lower.", "+1": "It found no state more than 0.05 eV lower.", "0": "It found no state more than 0.05 eV lower.", "−1": "It found no state more than 0.05 eV lower.", "−2": "It found no state more than 0.05 eV lower."}}}, "HSE06": {"method": {"name": "HSE06 supercell at one k-point, with the atoms relaxed from where r²SCAN left them after a search in PBEsol, and also from where the other hybrid did, and corrected for its size, with r²SCAN's changes of energy in a larger supercell of 156 atoms", "program": "Our DFT code, after the semilocal runs in VASP 6.6.1, with our own scripts for the search, the relaxations and the size correction", "known_error": "As it's run here, against 45 measured levels of 3d metals on a site (19 in Si or Ge), this method was 0.18 eV off on average, or 16% of the gap (101% at worst), where guessing mid-gap is 24% off. Any that it didn't find in the gap (7) count as at its edge. That missed our pass mark, since it often mistook the change from one guest to another. As it's run here, 30 levels of 3d metals were 0.18 eV from measured ones on average, or 21% of their mean depth. Any that it didn't find in the gap (5) count as at its edge. The tests of the method as it's run here weren't blind: the calculation, and our rules for which values count, were refined after results on those cases had been seen, though nothing was fitted to them."}, "values": {"host_band_gap_eV": 5.6, "stable_charges": [1, 0, -1, -2], "transition_levels": [{"charges": "+1/0", "above_valence_band_eV": 0.58, "below_conduction_band_eV": 5.02}, {"charges": "0/-1", "above_valence_band_eV": 2.09, "below_conduction_band_eV": 3.51}, {"charges": "-1/-2", "above_valence_band_eV": 5.51, "below_conduction_band_eV": 0.08}], "capture_of_a_carrier": {"charge_before": 0, "captures": "electron", "zero_phonon_line_eV": 3.51, "relaxation_energy_eV": 0.65, "mean_phonon_energy_meV": 90, "huang_rhys_factor": 7.2, "classical_barrier_to_nonradiative_capture_eV": 3.13, "emission_peak_if_radiative_eV": 2.85, "emission_width_at_300_K_eV": 0.59}}}, "DD-RSH-CAM": {"method": {"name": "DD-RSH-CAM supercell at one k-point, with the atoms relaxed from where r²SCAN left them after a search in PBEsol, and also from where the other hybrid did, and corrected for its size, with r²SCAN's changes of energy in a larger supercell of 156 atoms", "program": "Our DFT code, after the semilocal runs in VASP 6.6.1, with our own scripts for the search, the relaxations and the size correction", "known_error": "As it's run here, against 42 measured levels of 3d metals on a site (19 in Si or Ge), this method was 0.23 eV off on average, or 19% of the gap (89% at worst), where guessing mid-gap is 24% off. Any that it didn't find in the gap (7) count as at its edge. That missed our pass mark, since it often mistook the change from one guest to another. It gave no value for 3 more. As it's run here, 27 levels of 3d metals were 0.44 eV from measured ones on average, or 51% of their mean depth. We count that as a miss. Any that it didn't find in the gap (7) count as at its edge. It gave no value for 3 more, which may be the harder ones. The tests of the method as it's run here weren't blind: the calculation, and our rules for which values count, were refined after results on those cases had been seen, though nothing was fitted to them."}, "values": {"host_band_gap_eV": 6.4, "stable_charges": [1, 0, -1], "transition_levels": [{"charges": "+1/0", "above_valence_band_eV": 0.6, "below_conduction_band_eV": 5.8}, {"charges": "0/-1", "above_valence_band_eV": 2.51, "below_conduction_band_eV": 3.89}], "capture_of_a_carrier": {"charge_before": 0, "captures": "electron", "zero_phonon_line_eV": 3.89, "relaxation_energy_eV": 0.77, "mean_phonon_energy_meV": 91, "huang_rhys_factor": 8.5, "classical_barrier_to_nonradiative_capture_eV": 3.15, "emission_peak_if_radiative_eV": 3.12, "emission_width_at_300_K_eV": 0.64}}}}, "agreement": "The functionals r²SCAN, HSE06 and DD-RSH-CAM agree that this defect can turn positive (a donor level) or negative (an acceptor level), but not on its charges: in r²SCAN it is stable at a charge of +2, +1, 0, −1 and −2; in HSE06 at +1, 0, −1 and −2; in DD-RSH-CAM at +1, 0 and −1. A level counts here however deep it is, and needn't dope the crystal. Of the levels that can be compared, (+1/0) differs most: r²SCAN, HSE06 and DD-RSH-CAM put it 21%, 10% and 9% of the way up their gaps, and differ by 12% of the gap. These results aren't independent: the hybrids start from r²SCAN's structures and spins, or from each other's, and try no other charge, and r²SCAN takes HSE06's band edges. At a charge of +2 their spins differ, with a net moment of 0 μB in r²SCAN, 0 μB in HSE06 and 4 μB in DD-RSH-CAM. At a charge of +1 their spins differ, with a net moment of 5 μB in r²SCAN, 5 μB in HSE06 and 3 μB in DD-RSH-CAM.", "formation_energy_from_the_elements_in_mid_gap": {"about": "The guest comes from its element at 0 K, and any atom that it replaces returns to its own, so no compound limits their chemical potentials. The Fermi level is in the middle of HSE06's gap, and each method has its own lowest charge there. The elements have r²SCAN's structures and magnetic orders in each method, but for weak moments and moves worth under 0.05 eV, and any change that r²SCAN found in a larger supercell is added in each. Unless it's noted otherwise, the r²SCAN and rev-vdW-DF2 values are VASP's, shifted by our DFT code's difference from it on single points in r²SCAN. The HSE06 value comes from the same code and supercells as its levels, with no dispersion forces. The rev-vdW-DF2 value comes from single points in VASP on r²SCAN's structures and spins, at each charge within 0.5 eV of the lowest in r²SCAN. HSE06's and rev-vdW-DF2's formation energies haven't been checked against measurements. HSE06's value rests on elemental Co, and a hybrid is poorly suited to a magnetic metal.", "r²SCAN": {"program": "VASP, shifted towards our DFT code", "charge": -1, "energy_eV": 4.39}, "HSE06": {"program": "our DFT code", "charge": -1, "energy_eV": 3.29, "by_charge_with_fermi_level_at_valence_band_top_eV": {"+1": 3.42, "0": 3.99, "−1": 6.08, "−2": 11.6}}, "rev-vdW-DF2": {"program": "VASP, shifted towards our DFT code", "charge": -1, "energy_eV": 4.92}, "agreement": {"on_the_sign": "they agree", "spread_eV": 1.63, "spread_as_percent_of_the_mean_size": 39}}, "explaining_quantities": {"about": "These are for the first supercell, and the charges that came out stable, except those whose energy is only an estimate. Each functional relaxes from the last one's structure, and stops once it's predicted to gain under 8 meV more (16 in r²SCAN, after its first step), so distances may be a few hundredths of an Å off its own minimum, or still the last one's. One k-point can split bonds that should be equal, by as much as 6% for a soft centre in a narrow gap, and so a splitting of that size doesn't show a real distortion. A guest's move off its site may be false too. Orbitals are Kohn–Sham ones at the supercell's one k-point, which misses the band edges, and count from that functional's own valence-band top with no correction for the cell's charge, so they aren't transition levels. The nearest atoms needn't all be bonded.", "host_band_edges_on_r²SCAN's_structure_with_the_mean_potentials_aligned": {"r²SCAN": {"valence_band_top_eV": 0.0, "conduction_band_bottom_eV": 4.91}, "HSE06": {"valence_band_top_eV": -0.65, "conduction_band_bottom_eV": 4.95}}, "host_static_permittivity_in_r²SCAN_principal_values": [7.8, 7.8, 9.2], "r²SCAN": {"moments_and_shares": "within VASP's atomic spheres", "nearest_atoms_of_the_replaced_atom_Å": {"N": [1.89, 1.89, 1.89, 1.9]}, "by_charge": {"+2": {"no_atom_moved_in_this_functional": true, "nearest_atoms_Å": {"N": [1.8, 1.8, 1.8, 1.81]}, "guest_off_its_site_Å": 0.01, "largest_move_of_a_host_atom_Å": 0.1, "the_cell's_moment_μB": 0, "highest_filled_orbital": {"eV": -0.27, "percent_on_the_guest": 9}, "lowest_empty_orbital": {"eV": 1.0, "percent_on_the_guest": 61}}, "+1": {"is_settled": false, "no_atom_moved_in_this_functional": true, "nearest_atoms_Å": {"N": [1.89, 1.89, 1.89, 1.9]}, "guest_off_its_site_Å": 0.0, "largest_move_of_a_host_atom_Å": 0.03, "the_cell's_moment_μB": 5, "moment_on_the_guest_μB": 3.04, "highest_filled_orbital": {"eV": -0.02, "percent_on_the_guest": 19}, "lowest_empty_orbital": {"eV": 0.83, "percent_on_the_guest": 78}}, "0": {"nearest_atoms_Å": {"N": [1.94, 1.95, 1.95, 1.96]}, "guest_off_its_site_Å": 0.01, "largest_move_of_a_host_atom_Å": 0.06, "the_cell's_moment_μB": 4, "moment_on_the_guest_μB": 2.85, "highest_filled_orbital": {"eV": 0.76, "percent_on_the_guest": 79}, "lowest_empty_orbital": {"eV": 1.6, "percent_on_the_guest": 87}}, "-1": {"nearest_atoms_Å": {"N": [2.01, 2.01, 2.01, 2.02]}, "guest_off_its_site_Å": 0.02, "largest_move_of_a_host_atom_Å": 0.14, "the_cell's_moment_μB": 3, "moment_on_the_guest_μB": 2.48, "highest_filled_orbital": {"eV": 1.91, "percent_on_the_guest": 90}, "lowest_empty_orbital": {"eV": 4.18, "percent_on_the_guest": 88}}, "-2": {"nearest_atoms_Å": {"N": [2.03, 2.1, 2.11, 2.12]}, "guest_off_its_site_Å": 0.07, "largest_move_of_a_host_atom_Å": 0.24, "the_cell's_moment_μB": 2, "moment_on_the_guest_μB": 1.85, "highest_filled_orbital": {"eV": 4.03, "percent_on_the_guest": 89}, "lowest_empty_orbital": {"eV": 5.71, "percent_on_the_guest": 85}}}}, "HSE06": {"moments_and_shares": "Hirshfeld's and Voronoi's, in our DFT code", "nearest_atoms_of_the_replaced_atom_Å": {"N": [1.89, 1.89, 1.89, 1.9]}, "by_charge": {"+1": {"nearest_atoms_Å": {"N": [1.89, 1.89, 1.89, 1.9]}, "guest_off_its_site_Å": 0.0, "largest_move_of_a_host_atom_Å": 0.04, "the_cell's_moment_μB": 5, "moment_on_the_guest_μB": 3.19, "highest_filled_orbital": {"eV": -0.15, "percent_on_the_guest": 3}, "lowest_empty_orbital": {"eV": 2.32, "percent_on_the_guest": 74}}, "0": {"nearest_atoms_Å": {"N": [1.93, 1.94, 1.94, 1.96]}, "guest_off_its_site_Å": 0.02, "largest_move_of_a_host_atom_Å": 0.05, "the_cell's_moment_μB": 4, "moment_on_the_guest_μB": 3.01, "highest_filled_orbital": {"eV": 0.15, "percent_on_the_guest": 11}, "lowest_empty_orbital": {"eV": 3.19, "percent_on_the_guest": 80}}, "-1": {"nearest_atoms_Å": {"N": [2.01, 2.01, 2.02, 2.03]}, "guest_off_its_site_Å": 0.01, "largest_move_of_a_host_atom_Å": 0.14, "the_cell's_moment_μB": 3, "moment_on_the_guest_μB": 2.58, "highest_filled_orbital": {"eV": 0.86, "percent_on_the_guest": 71}, "lowest_empty_orbital": {"eV": 5.7, "percent_on_the_guest": 64}}, "-2": {"nearest_atoms_Å": {"N": [2.03, 2.11, 2.12, 2.13]}, "guest_off_its_site_Å": 0.07, "largest_move_of_a_host_atom_Å": 0.25, "the_cell's_moment_μB": 2, "moment_on_the_guest_μB": 1.87, "highest_filled_orbital": {"eV": 3.77, "percent_on_the_guest": 73}, "lowest_empty_orbital": {"eV": 6.59, "percent_on_the_guest": 2}}}}, "DD-RSH-CAM": {"moments_and_shares": "Hirshfeld's and Voronoi's, in our DFT code", "nearest_atoms_of_the_replaced_atom_Å": {"N": [1.89, 1.89, 1.89, 1.9]}, "by_charge": {"+1": {"nearest_atoms_Å": {"N": [1.88, 1.88, 1.94, 2.1]}, "guest_off_its_site_Å": 0.13, "largest_move_of_a_host_atom_Å": 0.08, "the_cell's_moment_μB": 3, "moment_on_the_guest_μB": 3.2, "highest_filled_orbital": {"eV": -0.24, "percent_on_the_guest": 0}, "lowest_empty_orbital": {"eV": 2.01, "percent_on_the_guest": 8}}, "0": {"nearest_atoms_Å": {"N": [1.93, 1.93, 1.94, 1.97]}, "guest_off_its_site_Å": 0.02, "largest_move_of_a_host_atom_Å": 0.06, "the_cell's_moment_μB": 4, "moment_on_the_guest_μB": 3.3, "highest_filled_orbital": {"eV": -0.04, "percent_on_the_guest": 3}, "lowest_empty_orbital": {"eV": 4.98, "percent_on_the_guest": 64}}, "-1": {"nearest_atoms_Å": {"N": [2.03, 2.03, 2.04, 2.05]}, "guest_off_its_site_Å": 0.01, "largest_move_of_a_host_atom_Å": 0.16, "the_cell's_moment_μB": 3, "moment_on_the_guest_μB": 2.74, "highest_filled_orbital": {"eV": 0.46, "percent_on_the_guest": 11}, "lowest_empty_orbital": {"eV": 7.42, "percent_on_the_guest": 2}}}}}, "structure": {"host": {"relaxed_in": "r²SCAN", "relaxed_by": "our DFT code", "cell": {"a": 3.107, "c": 4.979}, "sites": [["Al", "2b", "1/3", "2/3", 0], ["N", "2b", "1/3", "2/3", 0.3816]], "starting_structure": "a measured one from the Crystallography Open Database"}, "defect_in_r²SCAN": {"supercell_vectors_Å": [[7.768, 2.691, -4.979], [-1.554, 8.072, -4.979], [7.768, 2.691, 4.979]], "the_16_nearest_atoms_from_the_guest_by_charge_Å": {"+2": [["N", 1.48, -0.86, -0.56], ["N", 0.01, 1.71, -0.56], ["N", -1.48, -0.87, -0.56], ["N", 0.0, 0.0, 1.81], ["Al", 0.01, 1.84, 2.48], ["Al", -1.59, -0.93, 2.48], ["Al", 1.6, -0.92, 2.48], ["Al", -1.53, -0.89, -2.54], ["Al", 0.01, 1.77, -2.54], ["Al", 1.54, -0.89, -2.54], ["N", 0.0, 0.0, -3.11], ["Al", -1.6, 2.69, 0.03], ["Al", -3.13, 0.04, 0.03], ["Al", 3.13, 0.04, 0.03], ["Al", 1.61, 2.69, 0.03], ["Al", 1.54, -2.74, 0.03]], "+1, not settled": [["N", 1.55, -0.9, -0.59], ["N", -1.56, -0.9, -0.59], ["N", 0.0, 1.8, -0.59], ["N", 0.0, 0.0, 1.9], ["Al", -1.58, -0.91, 2.49], ["Al", 1.58, -0.91, 2.49], ["Al", 0.0, 1.82, 2.49], ["Al", 1.55, -0.89, -2.52], ["Al", 0.0, 1.79, -2.52], ["Al", -1.55, -0.89, -2.52], ["N", 0.0, 0.0, -3.09], ["Al", 3.13, 0.02, 0.01], ["Al", -3.12, 0.02, 0.01], ["Al", 1.58, 2.7, 0.01], ["Al", -1.58, 2.7, 0.01], ["Al", -1.55, -2.72, 0.01]], "0": [["N", -1.61, -0.92, -0.58], ["N", 1.61, -0.9, -0.61], ["N", 0.02, 1.85, -0.62], ["N", -0.01, -0.01, 1.96], ["Al", -1.55, -0.89, -2.48], ["Al", 0.0, 1.8, 2.49], ["Al", 1.56, -0.9, 2.49], ["N", 0.0, 0.0, -3.08], ["Al", 1.56, -0.9, -2.5], ["Al", 0.0, 1.8, -2.51], ["Al", -1.57, -0.91, 2.51], ["Al", 1.56, -2.68, 0.0], ["Al", -1.54, 2.69, 0.0], ["Al", -1.55, -2.71, 0.01], ["Al", -3.12, 0.01, 0.01], ["Al", 1.57, 2.71, 0.01]], "-1": [["N", -1.65, -0.95, -0.65], ["N", 0.0, 1.9, -0.65], ["N", 1.65, -0.95, -0.65], ["N", 0.0, 0.0, 2.02], ["Al", 0.0, 1.79, 2.47], ["Al", -1.55, -0.89, 2.47], ["Al", 1.55, -0.9, 2.47], ["Al", -1.56, -0.9, -2.51], ["Al", 0.0, 1.8, -2.51], ["Al", 1.56, -0.9, -2.51], ["Al", 1.55, 2.69, -0.03], ["Al", -1.56, -2.69, -0.03], ["N", 0.0, 0.0, -3.11], ["Al", 3.11, -0.01, -0.03], ["Al", 1.56, -2.69, -0.03], ["Al", -1.55, 2.7, -0.03]], "-2": [["N", 1.65, -0.96, -0.68], ["N", -1.75, -0.94, -0.67], ["N", -0.07, 1.99, -0.69], ["N", -0.06, 0.02, 2.12], ["Al", 1.49, -0.86, 2.47], ["Al", 3.04, 0.02, -0.03], ["Al", -0.06, 1.8, 2.46], ["Al", 1.5, -2.66, -0.03], ["Al", 1.5, -0.87, -2.52], ["Al", -1.6, -0.86, 2.46], ["Al", 1.47, 2.7, -0.03], ["Al", -1.62, -2.64, -0.03], ["Al", -0.06, 1.82, -2.51], ["Al", -1.62, -0.86, -2.5], ["N", -0.06, 0.03, -3.13], ["Al", -1.6, 2.71, -0.03]]}}}, "notes": {"on all the methods": ["Charges from +2 to −4 were calculated, in a supercell of 64 atoms whose images lie 9.6 Å apart. There, at one mean-value k-point, away from Γ, VASP relaxed 62 defect structures with PBEsol, and then, with r²SCAN, the best at each charge that the defect held. A relaxation stops, often at its first step in the second functional, once it is predicted to gain under 4 meV more in the first or 8 meV in the second (16 after its first step), and that gain is counted. One that runs out of steps may have up to 50 meV left. The size correction (after Kumagai and Oba) uses a static permittivity of 7.8 to 9.2 by axis. Of the structures in PBEsol, 20 began from random distortions, at charges of +2, +1, 0, −1 and −2. Where PBEsol left other forms near the best there, the lowest few were relaxed in r²SCAN too. Last, five in PBEsol began from the best structure of a nearby charge. That stage found no clearly lower state that is counted. Since the first supercell's size can decide between close structures, one more of them, at a charge of −2, was relaxed in r²SCAN in a larger one too. No clearly lower state came of that.", "An electron that might trap itself beside it wasn't sought.", "Only the nearest neighbours are listed, so longer bonds may be left out.", "Every value leaves out spin–orbit coupling, which in r²SCAN hardly changes the host's gap.", "The host was relaxed with its symmetry kept. On a coarser k-mesh that both codes took, VASP's gap with the supercell's PAW files differs from our DFT code's in HSE06 by −0.013 eV (−0.2%), and in DD-RSH-CAM by −0.056 eV (−0.9%). The conduction-band bottom is set by our DFT code's gap, so depths below it from VASP's cells would change by as much against VASP's own.", "DD-RSH-CAM's share of exact exchange comes from the electronic permittivity in r²SCAN, and wasn't made self-consistent. Fitted to the screening in the random-phase approximation on r²SCAN's bands, its inverse range is 1.43 Å⁻¹.", "The search can still miss a lower structure. In 91 settled defects of a random sample, twelve further random starting structures at each charge that they held lowered the least energy at some Fermi level by over 0.1 eV in 11, in r²SCAN's first supercell. The median of those falls was 0.4 eV (17% of the gap), and the largest 1.9 eV. Counting unstable charges too, 27 of 424 states fell by over 0.1 eV. This record's values include no such further random structures.", "To scale any error here, 0.1 eV is 1.8% of this crystal's gap in HSE06. The tests and other runs of ours that the methods' notes cite mostly used earlier builds of the programs."], "on r²SCAN": ["Aligned by the mean electrostatic potential, HSE06's valence-band top lies 0.65 eV below r²SCAN's, and its conduction-band bottom 0.04 eV above r²SCAN's, whose gap is 4.91 eV with the supercell's settings. Unless it is said below, a deep level stays put while those edges move, so its depth changes by that edge's shift.", "With r²SCAN, VASP also relaxed the states that are stable or nearly so in a larger supercell, of 156 atoms whose images lie 12.3 Å apart, and corrected them likewise. That changed their energies by −0.01 eV at +2, −0.01 eV at +1, 0.00 eV at 0, −0.01 eV at −1 and −0.04 eV at −2. The results include those changes, while the structures and the relaxation that follows a capture are the first cell's. Any other charge takes the change of the nearest one that was repeated. Counting from the valence-band top, the first cell alone gave (+2/+1) at 0.53 eV; (+1/0) at 1.16 eV; (0/−1) at 2.50 eV; (−1/−2) at 5.40 eV.", "At a charge of 0, with four unpaired electrons and 79% of the atoms' spin on one Co, it has 4 N at 1.95 Å, where Al had 4 N at 1.89 Å. At a charge of −1, with three unpaired electrons and 90% of the atoms' spin on one Co, it has 4 N at 2.01 Å, where Al had 4 N at 1.89 Å. At a charge of +1, with five unpaired electrons and 69% of the atoms' spin on one Co, it has 4 N at 1.89 Å, where Al had 4 N at 1.89 Å. At a charge of +2, it has 4 N at 1.80 Å, where Al had 4 N at 1.89 Å. At a charge of −2, with two unpaired electrons and 96% of the atoms' spin on one Co, it has 4 N at 2.03 to 2.12 Å, where Al had 4 N at 1.89 Å.", "At a charge of 0 the defect can capture an electron from the conduction-band bottom, which frees 3.11 eV. The atoms then move, by 0.7 amu^½ Å in mass-weighted distance, and give 0.59 eV to phonons, so the emission peaks at 2.52 eV. Of that relaxation, 0.25 eV is the correction for the cell's size, mostly for the ions' polarisation beyond it. The motion and its forces are only those within the cell. By the forces that set off that motion, the phonons' mean energy is 88 meV, and so the Huang–Rhys factor is 6.7. That makes the band 0.54 eV wide at half its height in the cold, and 0.56 eV at 300 K. The two states' parabolas cross 2.7 eV up, which is the classical barrier to capture without light. Any error in HSE06's gap passes into these energies. Stiff modes rule the phonons' mean energy, so the Huang–Rhys factor is a lower bound. This isn't the light of a transition within Co's own d or f shells, which wasn't calculated. In our tests of an earlier version of this method in GaN, emission peaks were 0.15 to 0.9 eV too low, or 4 to 26% of its gap.", "Where Co has a partly filled d or f shell, its levels are less sure, since r²SCAN misplaces such a shell. The spin isn't settled, since in the first supercell, with one unpaired electron the charge of +1 lies only about 0.11 eV higher than with five. That near the conduction-band bottom, and at so high a charge, (−1/−2) may not lie in the gap at all, given the error of the correction for the cell's size.", "With the Fermi level at the valence-band top, the formation energy is 23.86 eV at a charge of −4. By these runs that charge is never stable, and in a larger cell the defect may not keep it.", "N₂ is taken as no richer than at 1000 K and 1 bar, and all else is at 0 K. With the Fermi level less than 0.64 eV below the conduction-band bottom its energy is below zero, so it would form until it had pushed the Fermi level back.", "The size correction reaches 2.4 eV in the first supercell, so the energy at a charge of −3 is less sure. The level (+2/+1) lies inside r²SCAN's own valence band, and would leave the gap if it moved with that edge to HSE06's. HSE06 often makes so wide a gap too narrow, by a few tenths of an eV or, in the widest, by over 2 eV, so levels may lie further from one edge or both than is given, and one just inside the true gap may be missed. The edges' error also passes into the formation energies of charged states, and of those with a shallow or localised carrier.", "The chemical potentials rest on energies at 0 K in r²SCAN, by our DFT code, of the elements, the host and any competing phases, each relaxed within its symmetry and searched for lower magnetic states in small cells. Those phases were picked from lists of known and predicted crystals by earlier calculations and learned potentials' estimates, so one may have been missed. Unmeasured cells that seem to be only the host with a little of the guest weren't counted."], "on HSE06": ["Our DFT code then relaxed the perfect cell and eleven of the defect's structures in HSE06, on the same lattice. The perfect cell's atoms hardly moved. The valence-band top and the gap of 5.60 eV are HSE06's by our DFT code for the crystal's own cell, whose atoms were relaxed likewise, but on a k-mesh and with its symmetry kept. That hardly changed the gap.", "At each structure's end our DFT code searched for a lower electronic state, with the net spin free. The atoms were held in that search, so it can miss a state that is lower only once they have moved. For the states that count it found none more than 0.03 eV lower.", "At a charge of +1 the defect was also relaxed from the structure and spin that it has in DD-RSH-CAM, which gave no clearly lower state that it holds tightly.", "With r²SCAN, VASP also relaxed the states that are stable or nearly so in a larger supercell, of 156 atoms whose images lie 12.3 Å apart, and corrected them likewise. That changed their energies by −0.01 eV at +2, −0.01 eV at +1, 0.00 eV at 0, −0.01 eV at −1 and −0.04 eV at −2. HSE06 wasn't run in that cell, and its energies at those charges are given the same changes. Any other charge takes the change of the nearest one that was repeated.", "As the Fermi level rises through the gap, the defect's charge goes from +1 to 0, then −1, then −2. (+1/0) lies 0.58 eV above the valence-band top and 5.02 eV below the conduction-band bottom. (0/−1) lies 2.09 eV above the valence-band top and 3.51 eV below the conduction-band bottom. (−1/−2) lies 5.51 eV above the valence-band top and 0.08 eV below the conduction-band bottom.", "Counting from the valence-band top, the study from r²SCAN's energies, in the same gap, has (+2/+1) at 0.52 eV; (+1/0) at 1.18 eV; (0/−1) at 2.48 eV; (−1/−2) at 5.37 eV.", "At a charge of 0, with four unpaired electrons and 75% of the atoms' spin on one Co, it has 4 N at 1.93 to 1.96 Å, where Al had 4 N at 1.89 Å. At a charge of +1, with five unpaired electrons and 64% of the atoms' spin on one Co, it has 4 N at 1.89 Å, where Al had 4 N at 1.89 Å. At a charge of −1, with three unpaired electrons and 86% of the atoms' spin on one Co, it has 4 N at 2.02 Å, where Al had 4 N at 1.89 Å. At a charge of −2, with two unpaired electrons and 92% of the atoms' spin on one Co, it has 4 N at 2.03 to 2.13 Å, where Al had 4 N at 1.89 Å.", "The defect's own relaxation in HSE06 gained 0.02 eV at +2, 0.01 eV at +1, 0.01 eV at 0, 0.00 eV at −1, 0.01 eV at −2, 0.06 eV at −3 and 0.02 eV at −4.", "At a charge of 0 the defect can capture an electron from the conduction-band bottom, which frees 3.51 eV. The atoms then move, by 0.7 amu^½ Å in mass-weighted distance, and give 0.65 eV to phonons, so the emission peaks at 2.85 eV. Of that relaxation, 0.26 eV is the correction for the cell's size, mostly for the ions' polarisation beyond it. The motion and its forces are only those within the cell. By the forces that set off that motion, the phonons' mean energy is 90 meV, and so the Huang–Rhys factor is 7.2. That makes the band 0.57 eV wide at half its height in the cold, and 0.59 eV at 300 K. The two states' parabolas cross 3.1 eV up, which is the classical barrier to capture without light. Any error in HSE06's gap passes into these energies. Stiff modes rule the phonons' mean energy, so the Huang–Rhys factor is a lower bound. This isn't the light of a transition within Co's own d or f shells, which wasn't calculated. This hybrid's light, as it's calculated here, wasn't checked against measurement.", "Where Co has a partly filled d or f shell, its levels are less sure, since its starting structures and spins come from semilocal functionals, and a hybrid too can misplace such a shell. That near the conduction-band bottom, and at so high a charge, (−1/−2) may not lie in the gap at all, given the error of the correction for the cell's size.", "HSE06 often makes so wide a gap too narrow, by a few tenths of an eV or, in the widest, by over 2 eV, so levels may lie further from one edge or both than is given, and one just inside the true gap may be missed.", "The search can miss holes that are trapped on separate anions, and the hybrid was given a further start for them only where its notes say so, on one choice of atoms. So a state with several holes may lie lower than any here, by some tenths of an eV or more, which would move or add levels on the valence band's side."], "on DD-RSH-CAM": ["Our DFT code then relaxed the perfect cell and eleven of the defect's structures in DD-RSH-CAM, on the same lattice. The perfect cell's atoms hardly moved. The valence-band top and the gap of 6.40 eV are DD-RSH-CAM's by our DFT code for the crystal's own cell, whose atoms were relaxed likewise, but on a k-mesh and with its symmetry kept. That hardly changed the gap. DD-RSH-CAM's share of exact exchange falls from 100% at short range to 24% at long range, which is the inverse of the crystal's electronic permittivity, and is half way between at 0.3 Å.", "At each structure's end our DFT code searched for a lower electronic state, with the net spin free. The atoms were held in that search, so it can miss a state that is lower only once they have moved. At a charge of +2 the state that counts is that search's, with four unpaired electrons, and lies 1.23 eV below the state with no net spin from which the search began, which is part of its gain on relaxing. At a charge of +1 the state that counts is that search's, with three unpaired electrons, and lies 0.49 eV below the state with one unpaired electron from which the search began, which is part of its gain on relaxing. At a charge of −4 the state that counts is that search's, with opposed moments and no net spin, and lies 1.06 eV below the state with no net spin from which the search began, which is part of its gain on relaxing.", "At a charge of +2 the defect was also relaxed from the structure and spin that it has in HSE06, which gave no clearly lower state that it holds tightly.", "With r²SCAN, VASP also relaxed the states that are stable or nearly so in a larger supercell, of 156 atoms whose images lie 12.3 Å apart, and corrected them likewise. That changed their energies by −0.01 eV at +2, −0.01 eV at +1, 0.00 eV at 0, −0.01 eV at −1 and −0.04 eV at −2. DD-RSH-CAM wasn't run in that cell, and its energies at those charges are given the same changes. Any other charge takes the change of the nearest one that was repeated.", "As the Fermi level rises through the gap, the defect's charge goes from +1 to 0, then −1. (+1/0) lies 0.60 eV above the valence-band top and 5.80 eV below the conduction-band bottom. (0/−1) lies 2.51 eV above the valence-band top and 3.89 eV below the conduction-band bottom.", "Counting from the valence-band top, the study from r²SCAN's energies, in HSE06's gap of 5.6 eV, has (+2/+1) at 0.52 eV; (+1/0) at 1.18 eV; (0/−1) at 2.48 eV; (−1/−2) at 5.37 eV. That puts (+2/+1) 5.07 eV, (+1/0) 4.41 eV, (0/−1) 3.11 eV and (−1/−2) 0.22 eV below HSE06's conduction-band bottom.", "At a charge of 0, with four unpaired electrons and 82% of the atoms' spin on one Co, it has 4 N at 1.93 to 1.97 Å, where Al had 4 N at 1.89 Å. At a charge of +1, with three unpaired electrons and 74% of the atoms' spin on one Co, it has 4 N at 1.88 to 2.10 Å, where Al had 4 N at 1.89 Å. At a charge of −1, with three unpaired electrons and 91% of the atoms' spin on one Co, it has 4 N at 2.04 Å, where Al had 4 N at 1.89 Å.", "The defect's own relaxation in DD-RSH-CAM gained 1.30 eV at +2, 0.85 eV at +1, 0.02 eV at 0, 0.02 eV at −1, 0.03 eV at −2, 0.28 eV at −3 and 1.18 eV at −4.", "At a charge of 0 the defect can capture an electron from the conduction-band bottom, which frees 3.89 eV. The atoms then move, by 0.8 amu^½ Å in mass-weighted distance, and give 0.77 eV to phonons, so the emission peaks at 3.12 eV. Of that relaxation, 0.27 eV is the correction for the cell's size, mostly for the ions' polarisation beyond it. The motion and its forces are only those within the cell. By the forces that set off that motion, the phonons' mean energy is 91 meV, and so the Huang–Rhys factor is 8.5. That makes the band 0.62 eV wide at half its height in the cold, and 0.64 eV at 300 K. The two states' parabolas cross 3.2 eV up, which is the classical barrier to capture without light. Any error in DD-RSH-CAM's gap passes into these energies. Stiff modes rule the phonons' mean energy, so the Huang–Rhys factor is a lower bound. This isn't the light of a transition within Co's own d or f shells, which wasn't calculated. This hybrid's light, as it's calculated here, wasn't checked against measurement.", "Where Co has a partly filled d or f shell, its levels are less sure, since its starting structures and spins come from semilocal functionals, and a hybrid too can misplace such a shell.", "The search can miss holes that are trapped on separate anions, and the hybrid was given a further start for them only where its notes say so, on one choice of atoms. So a state with several holes may lie lower than any here, by some tenths of an eV or more, which would move or add levels on the valence band's side."]}, "run_times": ["HSE06 single point, with a search for lower states, in our DFT code (64 atoms): 76 s on 8 vCPUs (AMD EPYC).", "HSE06 relaxation, with a search for lower states, in our DFT code, 11 runs (64 atoms): 37 to 1,478 s each on 8 vCPUs (AMD EPYC, Intel Xeon).", "HSE06 band edges of the host in our DFT code, 2 runs (4 atoms): 5 to 7 s each on 16 vCPUs (AMD EPYC, Intel Xeon).", "HSE06 relaxation of the host's own cell in our DFT code (4 atoms): 16 s on 8 vCPUs (Intel Xeon).", "DD-RSH-CAM single point, with a search for lower states, in our DFT code (64 atoms): 127 s on 8 vCPUs (AMD EPYC).", "DD-RSH-CAM relaxation, with a search for lower states, in our DFT code, 11 runs (64 atoms): 60 to 5,019 s each on 8 vCPUs (AMD EPYC, Intel Xeon).", "DD-RSH-CAM band edges of the host in our DFT code (4 atoms): 6 s on 16 vCPUs (AMD EPYC).", "DD-RSH-CAM relaxation of the host's own cell in our DFT code (4 atoms): 20 s on 8 vCPUs (Intel Xeon).", "HSE06 relaxation, with a search for lower states, in our DFT code (64 atoms): 36 s on one H200.", "HSE06 single point, with a search for lower states, in our DFT code (64 atoms): 11 s on one H200.", "DD-RSH-CAM relaxation, with a search for lower states, in our DFT code (64 atoms): 61 s on one H200.", "DD-RSH-CAM single point, with a search for lower states, in our DFT code (64 atoms): 22 s on one H200.", "HSE06 single point of a reference in our DFT code, 2 runs (1 to 2 atoms): 12 to 349 s each on 8 vCPUs (AMD EPYC).", "r²SCAN single point, with a search for lower states, in our DFT code, 6 runs (64 atoms): 32 to 130 s each on 8 vCPUs (AMD EPYC, Intel Xeon).", "r²SCAN single point of a reference in our DFT code, 2 runs (1 to 2 atoms): 3 to 28 s each on 8 vCPUs (AMD EPYC)."]}